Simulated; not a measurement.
{"formula": "La2ZnRuO6", "space_group": "P2_1/m", "property": "Bader charges", "method": {"name": "r²SCAN, with Bader's analysis of the density", "program": "our DFT code", "known_error": "In our tests on over 100 crystals, our DFT code's and VASP's mean charges of an element differed by 0.01 e in the median, and by about 0.3 e at most, in perchlorates, where our DFT code's match a calculation with all the electrons."}, "notes": ["Sites are numbered by element in the order of the structure's list, and are given only where an element's atoms differ by 0.05 e or more.", "A Bader charge is not an oxidation state: in a salt it's usually smaller, and in an alloy it also counts how the atoms share the space.", "Our own script averages the atoms' charges, and gives any maximum of the density on a bond between two like atoms of a non-metal or metalloid to those atoms.", "The remaining notes are on the crystal's structure and ground state.", "r²SCAN can choose the wrong magnetic order, or give one to a crystal that really has none."], "caution": "The crystal's structure or ground state is in some doubt; see the notes after the results.", "structure": {"cell": {"a": 7.936, "b": 7.888, "c": 8.049, "beta": 91.41}, "sites": [["La", "2e", 0.2229, 0.25, 0.2525], ["La", "2e", 0.2294, 0.25, 0.7973], ["La", "2e", 0.7253, 0.25, 0.7843], ["La", "2e", 0.7286, 0.25, 0.264], ["Zn", "2a", 0, 0, 0], ["Zn", "2b", 0.5, 0, 0], ["Ru", "2c", 0, 0, 0.5], ["Ru", "2d", 0.5, 0, 0.5], ["O", "2e", 0.0705, 0.25, 0.5291], ["O", "2e", 0.4674, 0.25, 0.4335], ["O", "2e", 0.5509, 0.25, 0.0276], ["O", "2e", 0.9667, 0.25, 0.9559], ["O", "4f", 0.0416, 0.542, 0.7345], ["O", "4f", 0.2484, 0.5568, 0.456], ["O", "4f", 0.2513, 0.0455, 0.0412], ["O", "4f", 0.452, 0.0448, 0.7306]], "relaxed_in": "r²SCAN", "starting_structure": "a calculated one from the Open Quantum Materials Database"}, "values": {"mean_charges_e": {"La": 2.16, "Zn": 1.34, "Ru": 1.8, "O": -1.24}, "charges_of_unlike_sites_e": {"O1": -1.16, "O2": -1.17, "O3": -1.34, "O4": -1.34, "O5": -1.22, "O6": -1.17, "O7": -1.35, "O8": -1.21}, "mean_basin_volumes_Å3": {"La": 17.6, "Zn": 8.3, "Ru": 10.8, "O": 11.9}}, "ground_state": {"method": "r²SCAN", "program": "our DFT code", "energy_above_hull_meV_per_atom": 28, "magnetic_order": "antiferromagnetic"}, "notes_on_the_results": {"notes": ["The remaining notes are on the crystal's structure and ground state.", "Without a U, the gap in r²SCAN of a compound with moments on an open d shell can be several times too narrow.", "The ground state leaves out spin–orbit coupling, which is strong on Ru, and can change or remove the moments, and with them the order and any gap."]}, "run_times": {"this_property": ["Our DFT code, r²SCAN single point with Bader charges (40 atoms, 90 k-points, spin-polarised): 3.3 min on 16 vCPUs (Intel Xeon)."]}}